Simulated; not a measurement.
{"formula": "InGa3N4", "space_group": "P-43m", "property": "electric field gradients and quadrupole couplings", "method": {"name": "r²SCAN", "program": "dft", "known_error": "In our tests on 74 crystals, 83 quadrupole couplings of various elements lay typically 10% from the measured ones, and within 25% four times in five, though small ones can be far off."}, "notes": ["The gradients are for atoms at rest. Vzz is the tensor's principal value of largest size. A coupling is the size of eQVzz/h, for the isotope's tabulated quadrupole moment Q (Stone, IAEA, INDC(NDS)-0833, 2021).", "Spin–orbit coupling is left out, which can move the gradients at and beside In. In our tests it moved some heavy elements' by next to nothing, and Bi's in Bi₂Se₃ by over half.", "The remaining notes are on the crystal's structure and ground state.", "The gap in r²SCAN is typically 20 to 30% too narrow, by our tests."], "values": {"sites": {"In": {"Vzz_1e21_V_per_m2": 0.0}, "Ga": {"Vzz_1e21_V_per_m2": -3.1, "asymmetry": 0.0, "Vzz_axis": "along ⟨100⟩", "isotope": "69Ga", "quadrupole_coupling_size_MHz": 12.8, "highest_NQR_line_MHz": 6.42}, "N": {"Vzz_1e21_V_per_m2": -1.27, "asymmetry": 0.0, "isotope": "14N", "quadrupole_coupling_size_MHz": 0.627, "highest_NQR_line_MHz": 0.47}}}, "structure": {"cell": {"a": 4.623}, "sites": [["In", "1a", 0, 0, 0], ["Ga", "3c", 0, 0.5, 0.5], ["N", "4e", 0.2645, 0.2645, 0.2645]], "relaxed_in": "r²SCAN", "starting_structure": "a calculated one from the Alexandria database"}, "ground_state": {"method": "r²SCAN", "program": "dft", "energy_above_hull_meV_per_atom": 55, "magnetic_order": "none"}, "notes_on_the_results": {"notes": ["Among the atoms of Ga, Vzz lies along 3 different directions.", "By Löwdin's projections, Ga's p orbital along the axis of Vzz holds 0.49 electrons, and the two across it 0.47 each on average. These counts move charge from anions to cations, so they compare only between sites with like neighbours, and to about 0.03 electron. In our tests an imbalance of under 0.2 electron followed the gradient poorly."]}, "run_times": {"this_property": ["r²SCAN single point with electric field gradients (8 atoms, 500 k-points): 5 s on 4 vCPUs (AMD EPYC).", "r²SCAN single point (8 atoms, 500 k-points): 6 s on 4 vCPUs (AMD EPYC).", "Together these used 44 vCPU-seconds."]}}